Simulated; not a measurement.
{"formula": "LiTlUSe3", "space_group": "Cmcm", "property": "magnetic ground state among collinear orders", "method": {"name": "r²SCAN+rVV10", "program": "dft", "known_error": "On compounds of Ce, Yb and the actinides in our tests, it told rightly whether a magnet has a net moment or is an antiferromagnet in 29 of 41, and gave moments to 30 of 43 that have no magnetic order. Its competing phases and elements may have used any of our builds. Put on one zero, their energies agreed within 0.13 meV per atom in nine of ten, but about one magnetic run in fifty ended in another state."}, "notes": ["The moments are spins alone, and a site's is that within a sphere whose radius is about 0.4 of its atom's shortest bond.", "A label such as Se1 counts that element's sites, in the structure's order.", "The values with spin–orbit coupling rest on a further run, with no atom moved and the spins started along c. All the others leave it out. A small change in an actinide's spin doesn't show that the coupling matters little.", "A partly filled 5f shell has several states in r²SCAN, and a calculation can end in one that is up to 0.1 eV per atom above the lowest, with another gap and another ranking of the magnetic orders.", "The moments on uranium are the spins alone, without the orbital moment, which opposes the spin and is usually as large or larger. The real moments on uranium, and their order, may be quite different, or they may vanish.", "r²SCAN puts the filled 5f levels of uranium too high and the empty ones too low, so the real gap may be much wider than r²SCAN's.", "With spin–orbit coupling a gap in r²SCAN+rVV10 is usually too narrow, so it needn't be nearer the real one than the gap without."], "caution": "Some of these results are doubtful; see the notes after them.", "values": {"magnetic_order": "antiferromagnetic", "kind_of_order_is_decided_in_this_method": true, "net_moment_μB_per_formula_unit": 0.0, "site_moments_μB": {"U": [2.0, -2.0], "Se1": [0.03, -0.03]}, "with_spin_orbit": {"sizes_of_spin_moments_μB": {"U": 1.86}}, "without_it_on_the_same_k_points": {"sizes_of_spin_moments_μB": {"U": 2.0}}, "list_of_orders": [{"order": "the ground state's order (spins opposed in all of the U–U pairs at 4.20 Å, none at 5.47 Å and half at 7.24 Å)", "energy_meV_per_magnetic_atom": -16.0}, {"order": "spins opposed in all of the U–U pairs at 4.20 Å, half at 5.47 Å and half at 7.24 Å", "energy_meV_per_magnetic_atom": -13.5}, {"order": "spins opposed in all of the U–U pairs at 4.20 Å, all at 5.47 Å and half at 7.24 Å", "energy_meV_per_magnetic_atom": -11.1}, {"order": "parallel spins", "energy_meV_per_magnetic_atom": 0}]}, "structure": {"cell": {"a": 4.239, "b": 13.754, "c": 10.988}, "sites": [["Li", "4c", 0, 0.456, 0.25], ["Tl", "4c", 0, 0.7378, 0.25], ["U", "4a", 0, 0, 0], ["Se", "4c", 0, 0.0585, 0.25], ["Se", "8f", 0, 0.3684, 0.0494]], "relaxed_in": "r²SCAN+rVV10", "starting_structure": "a calculated one from the Open Quantum Materials Database"}, "ground_state": {"method": "r²SCAN+rVV10", "program": "dft", "energy_above_hull_meV_per_atom": 16}, "notes_on_the_results": {"notes": ["By their coarse meshes of k-points, the list's energies can be several meV off.", "Spins are opposed in all of the U–U pairs at 4.24 Å and in none at 5.49 Å. The spins form alternating (110) layers, 4.1 Å apart. The pairs that Se bridges at over 140° are U–Se–U at 5.49 Å (147°), all parallel.", "This is the lowest state found from ten collinear starts. The list's distances and energies, per U, are from rougher runs with fewer k-points, on the structure relaxed from parallel spins. With the two compared states relaxed and with the full k-points, this state lies 3.3 meV per U below parallel spins. The list leaves out further states, from +1.7 up. In the list, the state at 0 is a metal.", "In its magnetic order, a distortion shifts atoms by up to 0.02 Å, which is averaged out in the structure that is given.", "The ground state's band edges weren't searched for again with spin–orbit coupling, so its gap with that may be too wide."]}}